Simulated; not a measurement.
{"step": "CH2C* → CH2* + C*", "face": "CoAl(110)", "about": "Part of a network of reactions for the thermal atomic layer deposition of CoAl on itself. The slab was cut from the crystal at rev-vdW-DF2's lattice (a = 2.839 Å), and is 6.2 Å thick, with its lowest 50% of atoms held and Al and Co outermost. It's the face that NiAl and RhAl have lowest in rev-vdW-DF2, and its surface energy is 5% above that of CoAl's own lowest, (210), at the middle of the film's range of chemical potentials. In rev-vdW-DF2's tests of this slab with Cl, CO and an adatom, a finer k-mesh than the energies' moved an energy of adsorption by up to 0.02 eV (0.8%), a wider cell (where the site was the same) by 0.006 eV (0.3%), and more held layers by 0.04 eV (1.9%), where the percentages are of those energies' mean size. The clean slab has no moment in rev-vdW-DF2, but r²SCAN+rVV10 has a magnetic state that is 41 meV an atom lower, which isn't used.", "method": "Plane-wave PAW DFT in our DFT code. rev-vdW-DF2 made the structures and vibrations, from starts that learned potentials proposed, and r²SCAN+rVV10, optB88-vdW and RPBE are single points on those structures. optB88-vdW is close kin to rev-vdW-DF2, so their agreement shows little, and RPBE has no dispersion, so it binds large fragments too weakly. A star marks what is adsorbed. Each fragment is alone in its cell on a clean face, where a film that grows is crowded and rough. Energies are electronic, with no zero-point energy unless they say so. The slab is Al32Co32, with its lowest 32 atoms held, in a cell of 0.91 nm² by 22.5 Å, with a dipole correction. Its k-mesh is 2×2 shifted for structures and 3×3 shifted for energies, which are extrapolated from a Gaussian smearing of 0.2 eV. Each energy had a search for lower electronic states. rev-vdW-DF2's also tested for a magnet, and the other methods have spin only where it found one. Wavenumbers are with the slab held still, so by the reduced mass the stretch of a bond to one of its atoms is too low, by up to about half where that atom is much the lighter. Reactants and products are each at their lowest found, and apart, from runs that aren't among those timed here. Atoms count as bonded within 1.22 times the sum of their covalent radii plus 0.1 Å, and hollows of different stacking aren't told apart.", "search": "The learned potential PET-MAD began 18 scans and 40 guesses with the bonds half made, and refined the lowest, which it also tried at 24 other places. Another learned potential climbed from 32 copies of the lowest tops. DFT tried 3 of the lowest paths, and a lower one may exist. Moves between sites and conformers are taken to be faster than the step. One calculator jumped between all these structures, which is the likely cause of any warning on its trajectory's energy.", "known_errors": ["Against 15 barriers of small molecules on Ru, Rh, Ir and NiAl, derived from measurements (three are those of functionals that match molecular beams, one of them RPBE), the mean absolute error was 0.41 eV (46% of the mean size) in rev-vdW-DF2, 0.50 (55%) in r²SCAN+rVV10, 0.35 (39%) in optB88-vdW and 0.16 (18%) in RPBE. On average rev-vdW-DF2 put the 7 from the gas 0.56 eV (77%) too low, the 5 splittings on the surface 0.29 eV (31%) too low and the 3 recombinations 0.28 eV (22%) too high. In rev-vdW-DF2, 29 differences between them of over 0.2 eV (0.87 on average) were 58% off, and 86% had the right sign. So rev-vdW-DF2 missed our pass mark (0.2 eV and 25%, with differences under 50% off and 85% right in sign). RPBE met it. Trends between faces are barely tested. No measured case had a halogen, a precursor or a large ligand, or was on Mo or a silicide.", "A random 162 steps were searched again on PET-MAD alone, about three times as hard and from another seed. In rev-vdW-DF2 its top was over 0.1 eV lower (about 14% of a typical barrier) in 24, and that much higher in 11. Only 10 of the lower ones were converged saddles that lead to the products, and those were at most 0.5 eV lower.", "As a test of the program alone, VASP made r²SCAN+rVV10 single points on the same structures for 1099 steps of smaller fragments without spin. Its barriers differed from our DFT code's by a mean 0.004 eV (0.6% of their mean size), and by at most 0.03."], "outcome": "The top is a saddle that was converged on DFT's forces, with a negative curvature along its mode. DFT relaxations from its two sides gave the structures before and after it. Those could stop at 0.05 eV/Å, so either may be a shelf and no true minimum.", "top_above_the_reactants_eV": {"rev-vdW-DF2": 1.98, "r²SCAN+rVV10": 2.08, "optB88-vdW": 1.97, "RPBE": 2.1, "range": "0.13 eV, 6% of their mean size (0.11 eV without RPBE)"}, "reaction_energy_eV": {"rev-vdW-DF2": 0.55, "r²SCAN+rVV10": 0.4, "optB88-vdW": 0.63, "RPBE": 0.82, "range": "0.42 eV, 70% of their mean size (0.23 eV without RPBE)", "signs": "agree"}, "rates": {"about": "By transition-state theory, at kT/h over the highest in free energy of the top and the two sides, with no tunnelling, diffusion or count of equivalent paths. Where two fragments meet, a constant is per site, and is to be multiplied by both coverages. The adsorbate's atoms vibrate harmonically on a rigid slab, with imaginary modes and those under 50 cm⁻¹ raised to that, which understates the entropy of what is loosely bound.", "°C": [200, 300, 400], "forward": {"rev-vdW-DF2_zero_point_change_to_the_top_eV": -0.08, "rev-vdW-DF2_prefactor_over_the_top_at_300_°C_per_s": "4.6e+12", "log10_rate_constant_per_s": {"rev-vdW-DF2": [-7.7, -4.1, -1.6], "r²SCAN+rVV10": [-8.7, -4.9, -2.3], "optB88-vdW": [-7.5, -4.0, -1.4], "RPBE": [-9.0, -5.1, -2.5], "range": [1.5, 1.1, 1.1], "range_without_RPBE": [1.2, 0.9, 0.9]}}, "backward": {"rev-vdW-DF2_zero_point_change_to_the_top_eV": 0.03, "rev-vdW-DF2_prefactor_over_the_top_at_300_°C_per_s": "4.0e+12", "log10_rate_constant_per_s": {"rev-vdW-DF2": [-3.0, -0.2, 1.7], "r²SCAN+rVV10": [-5.7, -2.5, -0.2], "optB88-vdW": [-2.0, 0.6, 2.4], "RPBE": [-1.4, 1.1, 2.8], "range": [4.3, 3.6, 3.0], "range_without_RPBE": [3.7, 3.1, 2.6]}}}, "in_rev-vdW-DF2": {"apart": {"CH2C*": "C to 2 Al and 2 Co; C to 1 Co", "CH2*": "C to 2 Al and 2 Co; H to 1 Co", "C*": "C to 3 Al and 2 Co"}, "along_the_path": {"before": {"eV_against_the_top_on_the_structures_mesh": -1.97, "parting_C1–C2_Å": 1.39, "bonded": "C to 2 Al and 2 Co; C to 1 Co"}, "top": {"eV_against_the_top_on_the_structures_mesh": 0.0, "parting_C1–C2_Å": 2.2, "bonded": "C to 2 Al and 2 Co; C to 1 Al and 1 Co"}, "after": {"eV_against_the_top_on_the_structures_mesh": -1.52, "parting_C1–C2_Å": 3.31, "bonded": "C to 3 Al and 2 Co; C to 1 Al and 2 Co"}}, "at_the_top": {"bonds_to_the_slab_Å": {"C1–Co(s)": [1.75, 1.76], "C1–Al(s)": [2.25, 2.28], "C2–Co(s)": [2.02], "C2–Al(s)": [2.08]}, "own_bonds_Å": {"C2–H3": 1.1, "C2–H4": 1.1}, "bader_charge_e": -1.73, "bader_charges_e": {"C1": -1.06, "C2": -0.74, "H3": 0.04, "H4": 0.03}, "work_function_eV": {"clean": 5.0, "with_it": 4.84}, "d_band_centre_of_the_bonded_atoms_when_clean_eV": -0.72, "largest_move_of_a_slab_atom_Å": 0.15, "wavenumbers_cm-1": "254i 191 295 461 491 543 641 725 811 1347 2924 3026", "structure_Å": "C1 0.00 0.00 0.87; C2 -1.78 -1.09 1.57; H3 -1.45 -1.86 2.27; H4 -2.02 -0.17 2.15; Al(s) -1.65 1.28 -0.05; Al(s) 1.74 -1.16 0.04; Co(s) 0.83 1.19 -0.11; Co(s) -0.76 -1.20 -0.17; Al(s) -3.28 -1.08 0.14"}}, "run_times": ["a search for a fragment's poses with the learned potential PET-MAD (68 atoms): 158 s on 16 vCPUs (AMD EPYC).", "a search for a step's saddles with the learned potential PET-MAD (68 atoms): 1,326 s on 16 vCPUs (AMD EPYC).", "rev-vdW-DF2 search for a saddle and its ends in our DFT code, with the learned potential PET-MAD choosing the steps, 2 runs (68 atoms): 419 to 595 s each on 16 vCPUs (AMD EPYC).", "rev-vdW-DF2 relaxation of a slab in our DFT code (64 atoms): 17 s on 16 vCPUs (AMD EPYC).", "rev-vdW-DF2 single point on a slab in our DFT code, with a search for lower electronic states, 3 runs (64 to 68 atoms): 11 to 632 s each on 16 vCPUs (AMD EPYC).", "r²SCAN+rVV10 single point on a slab in our DFT code, with a search for lower electronic states, 2 runs (64 to 68 atoms): 62 to 118 s each on 16 vCPUs (AMD EPYC).", "optB88-vdW single point on a slab in our DFT code, with a search for lower electronic states, 2 runs (64 to 68 atoms): 23 to 50 s each on 16 vCPUs (AMD EPYC).", "RPBE single point on a slab in our DFT code, with a search for lower electronic states, 2 runs (64 to 68 atoms): 15 to 37 s each on 16 vCPUs (AMD EPYC).", "searches for saddles and their ends with a learned potential, and not DFT (68 atoms): 18 s on one shared H100.", "rev-vdW-DF2 force constants of an adsorbate by finite differences in our DFT code (68 atoms): 174 s on 16 vCPUs (AMD EPYC)."]}